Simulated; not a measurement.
{"material": "amorphous SiO₂/largely crystalline HfO₂ with an oxide layer of 75% Sn and 25% Na", "family": "dipole layers between amorphous silica and largely crystalline hafnia", "design": {"dopant": "Na", "codopant": "Sn", "share": 75}, "added_cations_1e14_per_cm2": {"Na": 1.81, "Sn": 5.44}, "method": "Learned potentials made this structure. NEP89 quenched the two films, and PET-MAD relaxed them, and then, with every mass set to 25 u, melted the middle of the stack at 5000 K, held it at 3200 K for 4.5 ps, cooled it to 1400 K in 9 ps and then to 100 K, and relaxed it. r²SCAN at 500 eV (PAW, Γ point, dipole correction) then relaxed it for up to 12 steps, towards 0.12 eV/Å. Atoms tagged 0 stayed where the potentials put them, and those tagged 2 moved as one body. The undoped stacks' and crystalline oxides' values were calculated beforehand in the DFT code, with the same PAW files. A threshold shift is the vacuum step of a blank, which is the same stack with a layer of HfO₂, less this stack's.", "check_against_measurements": "This method missed its check: for six elements, differences between mean shifts were 0.32 V off, where 0.25 was allowed and predicting no change gives 0.44. That supports a large change's direction, and not its size. The other quantities are unchecked. No measured shift was compared for Na. No measured shift was compared for Sn.", "limits": "There is no silicon channel, gate metal or fixed charge, and the layer was put at the interface by hand. The potentials have no explicit long-range electrostatics. PET-MAD's energies favour large dipoles more than r²SCAN's do, so it probably exaggerates differences between layers. The slab's free faces can set its gap. The melt's height is fixed by an assumed volume for each oxide, which the added thickness mostly repeats.", "note": "This is one small glass. Its step scatters from glass to glass by 0.6 to 1.2 V, depending on the layer, so only the mean of many is a prediction. A state's shares are as the DFT code divides it among the atoms, and another division would give other shares.", "zero_of_the_shifts": "The blank only adds HfO₂ to HfO₂, which should shift nothing, yet its vacuum step lies 0.26 ± 0.05 V from that of the stack with no layer, for an unknown cause. So the zero of these shifts is unsure by about that much, and those from the blank were mostly more negative than the measured ones.", "threshold_shift_of_all_cells_V": {"mean": -0.454, "standard_error": 0.077, "cells": 123, "mean_from_the_stack_with_no_layer": -0.196}, "r2SCAN": {"vacuum_step_hafnia_less_silica_eV": -0.355, "slab_gap_eV": 2.445, "highest_filled_state_shares": {"Si": 0.0, "O": 0.94, "Hf": 0.06, "Sn": 0.0, "Na": 0.0}, "lowest_empty_state_shares": {"Si": 0.02, "O": 0.6, "Hf": 0.04, "Sn": 0.34, "Na": 0.01}, "threshold_shift_V": -1.497, "largest_force_left_eV_per_angstrom": 0.056, "dopants": {"Na": {"effective_coordination_number": 4.81, "oxygen_bond_angstrom": 2.368, "share_of_its_oxygens_on_Si": 0.92, "share_of_its_oxygens_on_Hf": 0.0}, "Sn": {"effective_coordination_number": 4.79, "oxygen_bond_angstrom": 2.027, "share_of_its_oxygens_on_Si": 0.48, "share_of_its_oxygens_on_Hf": 0.43}}, "Si_O_Si_bridges": 40, "oxygens_on_one_Si": 16, "O_O_bonds": 0}, "structure_from_the_learned_potentials": {"cell_angstrom": [10.5, 10.5, 29.0], "elements": "Si Si Si O O O O O Si O O O O O O O O O Si O Si O O O Si O O O O O Si O Si O O Si Si O Si Si Si O O O Si O O O Si O O Si O Si Si O O O O O O O O Si O O O Si Si O Si Si Hf O O Hf Hf O Hf O O O O O O Hf O Hf O Hf Hf O O Hf Hf O O O O Hf O O Hf O O O O Hf Hf Hf O Hf O O O O O Hf O O O O O Hf O Hf Hf O Hf O O O Hf O Hf O O O O O Hf O O O O Sn O O O O O O Sn Sn Sn O Sn O Na Na O Sn O O O", "tags": "101000110010010110110100101010110101100011110110011011010001100101011000122122212221121222221212122211121121112211112121112121221111222221211121111111111111111111111", "positions_angstrom": [[6.249, 9.29, 10.511], [5.356, 6.507, 5.932], [5.559, 1.559, 9.228], [4.18, 5.397, 5.771], [1.628, 4.806, 5.699], [1.114, 8.47, 7.866], [4.863, 2.308, 10.458], [2.963, 2.819, 12.249], [8.049, 5.33, 6.144], [6.78, 2.412, 8.596], [3.099, 9.467, 16.086], [6.089, 2.103, 6.08], [2.906, 4.525, 7.995], [3.314, 1.719, 16.193], [0.042, 10.028, 6.067], [10.173, 2.09, 13.182], [6.427, 5.172, 16.351], [6.75, 5.894, 5.338], [2.811, 5.604, 9.287], [6.087, 9.677, 12.116], [1.043, 8.726, 6.274], [5.414, 8.068, 9.884], [2.514, 9.02, 5.714], [9.442, 9.755, 8.4], [0.77, 1.977, 9.508], [4.476, 9.098, 7.618], [2.446, 8.109, 12.42], [7.927, 3.803, 6.652], [0.193, 7.178, 12.424], [8.487, 1.21, 6.849], [9.504, 1.454, 11.854], [2.357, 2.145, 9.77], [0.017, 8.71, 9.024], [0.168, 3.457, 9.821], [3.513, 2.834, 6.058], [3.831, 0.294, 15.482], [8.508, 8.206, 14.945], [0.571, 7.324, 5.613], [4.574, 1.642, 6.431], [4.758, 7.742, 8.452], [3.412, 3.006, 10.74], [9.906, 7.48, 15.2], [6.138, 0.104, 9.626], [7.804, 8.772, 10.779], [0.358, 5.767, 6.052], [0.157, 1.028, 10.741], [0.883, 8.859, 10.402], [5.62, 6.753, 7.514], [9.351, 6.058, 8.578], [1.655, 6.284, 10.291], [8.756, 5.065, 9.738], [4.083, 9.208, 6.037], [3.542, 4.597, 10.344], [9.398, 3.939, 10.734], [9.804, 0.37, 7.271], [9.64, 7.397, 9.38], [4.896, 7.964, 5.313], [0.142, 5.61, 7.673], [4.504, 1.344, 8.036], [0.834, 9.798, 14.362], [5.002, 3.818, 14.528], [0.369, 1.413, 7.976], [4.37, 0.25, 5.613], [6.389, 3.83, 15.407], [9.456, 5.36, 5.317], [9.594, 4.647, 12.172], [3.315, 7.041, 8.618], [1.357, 7.545, 11.328], [7.708, 9.42, 12.305], [8.207, 6.273, 7.464], [3.06, 4.377, 6.372], [7.349, 2.369, 7.06], [6.516, 6.714, 17.58], [9.931, 5.14, 23.631], [6.434, 7.947, 23.686], [8.024, 9.937, 19.627], [1.184, 9.098, 23.255], [9.933, 10.39, 23.632], [8.182, 3.848, 23.26], [4.753, 0.822, 18.17], [1.183, 7.628, 21.865], [1.181, 5.104, 21.673], [2.932, 5.14, 23.627], [2.875, 3.64, 19.785], [8.291, 3.087, 18.303], [2.933, 1.265, 22.157], [4.377, 6.243, 17.836], [8.185, 9.097, 23.26], [6.43, 2.698, 23.687], [6.432, 1.261, 22.162], [1.182, 3.848, 23.255], [8.18, 2.377, 21.873], [7.583, 0.48, 17.909], [2.934, 6.514, 22.157], [8.226, 4.701, 19.574], [4.691, 10.354, 21.674], [6.412, 6.167, 19.631], [2.934, 7.95, 23.682], [4.688, 5.105, 21.675], [4.683, 3.848, 23.257], [8.625, 9.765, 15.502], [2.952, 6.194, 20.09], [1.121, 10.108, 19.501], [8.183, 7.627, 21.871], [5.273, 8.564, 17.517], [9.966, 4.784, 15.578], [8.182, 5.101, 21.677], [3.236, 7.872, 17.349], [9.824, 7.454, 18.384], [3.098, 2.159, 18.312], [4.685, 7.629, 21.869], [9.93, 1.262, 22.16], [1.154, 6.325, 17.881], [10.187, 3.765, 19.721], [8.629, 0.213, 12.378], [6.46, 0.99, 20.088], [8.182, 10.352, 21.677], [6.755, 9.728, 16.615], [6.432, 5.138, 23.634], [9.933, 8.898, 19.829], [8.027, 8.446, 18.058], [4.645, 3.444, 18.062], [1.181, 10.354, 21.673], [6.386, 2.274, 18.317], [9.936, 7.95, 23.683], [4.731, 9.971, 19.629], [4.686, 9.098, 23.258], [1.18, 2.377, 21.866], [1.347, 4.985, 19.571], [9.896, 0.947, 19.834], [6.352, 8.945, 20.0], [10.001, 6.264, 20.038], [6.434, 6.512, 22.161], [4.683, 2.379, 21.868], [9.932, 6.513, 22.159], [6.433, 10.388, 23.636], [2.934, 10.391, 23.626], [8.465, 5.945, 17.986], [2.931, 2.7, 23.681], [0.498, 9.077, 17.526], [4.618, 4.92, 19.504], [2.917, 0.865, 20.029], [9.933, 2.7, 23.684], [7.153, 7.782, 15.727], [6.409, 3.729, 19.801], [3.391, 2.78, 14.228], [2.906, 8.934, 19.038], [2.191, 6.861, 15.537], [1.29, 1.03, 18.059], [8.58, 2.553, 11.059], [3.427, 0.771, 13.961], [1.886, 3.966, 14.643], [1.161, 7.85, 14.103], [1.315, 5.059, 16.186], [10.147, 2.348, 18.255], [6.52, 2.514, 16.318], [9.492, 3.758, 14.019], [9.928, 1.714, 16.329], [8.668, 6.696, 11.63], [2.086, 0.098, 12.342], [5.426, 0.011, 15.448], [0.058, 10.392, 16.078], [1.406, 3.67, 17.694], [8.127, 8.278, 13.348], [7.571, 3.838, 14.25]]}, "structure_after_r2SCAN": {"cell_angstrom": [10.5, 10.5, 29.0], "elements": "Si Si Si O O O O O Si O O O O O O O O O Si O Si O O O Si O O O O O Si O Si O O Si Si O Si Si Si O O O Si O O O Si O O Si O Si Si O O O O O O O O Si O O O Si Si O Si Si Hf O O Hf Hf O Hf O O O O O O Hf O Hf O Hf Hf O O Hf Hf O O O O Hf O O Hf O O O O Hf Hf Hf O Hf O O O O O Hf O O O O O Hf O Hf Hf O Hf O O O Hf O Hf O O O O O Hf O O O O Sn O O O O O O Sn Sn Sn O Sn O Na Na O Sn O O O", "tags": "101000110010010110110100101010110101100011110110011011010001100101011000122122212221121222221212122211121121112211112121112121221111222221211121111111111111111111111", "positions_angstrom": [[6.253, 9.255, 10.483], [5.356, 6.507, 5.932], [5.57, 1.546, 9.224], [4.18, 5.397, 5.771], [1.628, 4.806, 5.699], [1.114, 8.47, 7.866], [4.891, 2.31, 10.452], [2.815, 2.87, 12.036], [8.049, 5.33, 6.144], [6.78, 2.412, 8.596], [3.097, 9.341, 15.533], [6.089, 2.103, 6.08], [2.906, 4.525, 7.995], [3.305, 1.611, 15.756], [0.042, 10.028, 6.067], [10.274, 1.945, 13.059], [6.468, 5.134, 15.932], [6.75, 5.894, 5.338], [2.834, 5.606, 9.267], [6.221, 9.604, 12.095], [1.043, 8.726, 6.274], [5.349, 8.068, 9.903], [2.514, 9.02, 5.714], [9.442, 9.755, 8.4], [0.862, 2.015, 9.425], [4.476, 9.098, 7.618], [2.569, 8.167, 12.265], [7.927, 3.803, 6.652], [0.336, 7.156, 12.421], [8.487, 1.21, 6.849], [9.616, 1.401, 11.704], [2.455, 2.188, 9.572], [0.017, 8.71, 9.024], [0.277, 3.49, 9.74], [3.513, 2.834, 6.058], [3.848, 0.198, 14.993], [8.659, 8.266, 14.731], [0.571, 7.324, 5.613], [4.574, 1.642, 6.431], [4.758, 7.742, 8.452], [3.442, 3.042, 10.602], [10.056, 7.618, 15.169], [6.114, 0.086, 9.625], [7.804, 8.696, 10.596], [0.358, 5.767, 6.052], [0.307, 1.023, 10.624], [0.899, 8.854, 10.382], [5.62, 6.753, 7.514], [9.351, 6.058, 8.578], [1.67, 6.251, 10.257], [8.81, 5.044, 9.737], [4.083, 9.208, 6.037], [3.656, 4.636, 10.278], [9.518, 3.914, 10.694], [9.804, 0.37, 7.271], [9.663, 7.39, 9.37], [4.896, 7.964, 5.313], [0.142, 5.61, 7.673], [4.504, 1.344, 8.036], [0.837, 9.932, 14.018], [5.03, 3.782, 14.111], [0.369, 1.413, 7.976], [4.37, 0.25, 5.613], [6.42, 3.782, 15.0], [9.456, 5.36, 5.317], [9.78, 4.523, 12.145], [3.315, 7.041, 8.618], [1.43, 7.534, 11.274], [7.851, 9.334, 12.119], [8.207, 6.273, 7.464], [3.06, 4.377, 6.372], [7.349, 2.369, 7.06], [6.56, 6.727, 17.115], [9.958, 5.222, 23.163], [6.462, 8.029, 23.219], [8.069, 9.981, 19.191], [1.212, 9.18, 22.788], [9.96, 10.472, 23.164], [8.209, 3.93, 22.792], [4.795, 0.849, 17.709], [1.21, 7.71, 21.397], [1.208, 5.186, 21.205], [2.959, 5.223, 23.159], [2.91, 3.707, 19.335], [8.306, 3.189, 17.837], [2.96, 1.347, 21.689], [4.44, 6.231, 17.386], [8.212, 9.179, 22.792], [6.457, 2.78, 23.22], [6.459, 1.343, 21.694], [1.21, 3.93, 22.787], [8.208, 2.459, 21.406], [7.654, 0.547, 17.484], [2.961, 6.596, 21.689], [8.248, 4.8, 19.125], [4.718, 10.436, 21.206], [6.461, 6.23, 19.173], [2.961, 8.033, 23.214], [4.715, 5.187, 21.207], [4.71, 3.93, 22.79], [8.675, 9.872, 15.152], [2.993, 6.277, 19.611], [1.119, 10.18, 19.026], [8.211, 7.709, 21.403], [5.29, 8.589, 17.107], [9.986, 4.928, 15.298], [8.209, 5.183, 21.209], [3.311, 7.848, 16.984], [9.861, 7.536, 17.888], [3.122, 2.203, 17.853], [4.713, 7.711, 21.401], [9.958, 1.344, 21.692], [1.225, 6.425, 17.474], [10.198, 3.855, 19.29], [8.753, 0.126, 12.11], [6.481, 1.046, 19.626], [8.209, 10.434, 21.21], [6.772, 9.791, 16.232], [6.459, 5.22, 23.166], [9.979, 8.96, 19.384], [8.056, 8.513, 17.637], [4.664, 3.46, 17.612], [1.208, 10.436, 21.205], [6.423, 2.321, 17.896], [9.963, 8.032, 23.215], [4.764, 10.02, 19.183], [4.714, 9.18, 22.79], [1.208, 2.459, 21.398], [1.383, 5.067, 19.142], [9.939, 1.041, 19.354], [6.386, 9.011, 19.547], [10.017, 6.346, 19.56], [6.461, 6.594, 21.693], [4.711, 2.461, 21.4], [9.959, 6.595, 21.691], [6.46, 10.47, 23.168], [2.961, 10.473, 23.158], [8.499, 6.018, 17.523], [2.958, 2.782, 23.213], [0.478, 9.245, 17.113], [4.656, 4.946, 19.062], [2.897, 0.954, 19.526], [9.96, 2.782, 23.217], [7.232, 7.836, 15.366], [6.433, 3.797, 19.36], [3.396, 2.746, 13.932], [2.919, 9.015, 18.58], [2.366, 6.813, 15.201], [1.234, 1.104, 17.492], [8.702, 2.507, 10.921], [3.488, 0.745, 13.501], [1.84, 3.858, 14.398], [1.352, 8.022, 13.982], [1.352, 5.127, 15.814], [10.161, 2.483, 17.82], [6.51, 2.443, 15.888], [9.603, 3.546, 14.004], [9.937, 1.999, 15.795], [8.769, 6.495, 11.739], [2.076, 0.084, 11.967], [5.435, -0.058, 15.006], [0.081, 10.624, 15.699], [1.434, 3.733, 17.305], [8.385, 8.212, 13.121], [7.662, 3.76, 13.922]]}, "run_times": ["melt and quench of 2 cells with the learned potential PET-MAD, 64 runs (165 atoms): 2,116 to 9,102 s each on 4 vCPUs (AMD EPYC, Intel Xeon).", "r²SCAN relaxation, 128 runs (165 atoms): 138 to 1,027 s each on 16 vCPUs (AMD EPYC, Intel Xeon).", "HSE06 single point, 4 runs (165 atoms): 750 to 912 s each on 16 vCPUs (Intel Xeon)."]}